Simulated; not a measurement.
{"formula": "Nb5ZnB2", "space_group": "I4/mcm", "property": "plasma frequency and Fermi velocity", "method": {"name": "r²SCAN", "program": "The DFT code and BoltzTraP2 26.3.1", "known_error": "In our tests on 28 metals, its plasma frequencies missed the measured ones by 13% in the median and were mostly too high, most of all in the magnets Fe and FeSn, at 1.7 and 2.6 times the measured."}, "notes": ["BoltzTraP2 interpolated the bands from 1590 irreducible k-points. The sums over the Fermi surface are at 300 K, without spin–orbit coupling. The plasma frequency is Drude's, unscreened. All electrons are taken to have one mean free path λ, which isn't calculated. Correlations that make electrons heavier are left out."], "structure": {"cell": {"a": 6.27, "c": 11.735}, "sites": [["Nb", "4c", 0, 0, 0], ["Nb", "16l", 0.1722, 0.6722, 0.1339], ["Zn", "4a", 0, 0, 0.25], ["B", "8h", 0.3886, 0.8886, 0]], "relaxed_in": "r²SCAN", "starting_structure": "a calculated one from the Alexandria database"}, "values": {"plasma_frequency_eV": 3.1, "rms_fermi_velocity_1e5_m_per_s": 3.07, "resistivity_times_mean_free_path_1e-16_ohm_m2": 16.7, "lowest_plasma_frequency_eV": 3.06, "highest_plasma_frequency_eV": 3.12, "resistivity_times_mean_free_path_along_best_axis_1e-16_ohm_m2": 16.2, "resistivity_times_mean_free_path_along_worst_axis_1e-16_ohm_m2": 17.8}, "ground_state": {"method": "r²SCAN", "program": "dft", "energy_above_hull_meV_per_atom": 81, "magnetic_order": "none"}, "notes_on_the_results": {"notes": ["The plasma frequency is 3.12 eV in the ab plane and 3.06 along c, with a root mean square of 3.10. On their own k-mesh, these sums have 0.56 states per eV and atom at the Fermi level.", "The resistivity times λ is 16.2 × 10⁻¹⁶ Ω m² in the ab plane and 17.8 along c, with a harmonic mean of 16.7."]}, "run_times": {"this_property": ["r²SCAN single point with band energies, 8 runs (16 atoms, 200 k-points): from 7 s (bands at 46 k-points) to 51 s (bands at 320 k-points) on 16 vCPUs, summing to 3.2 min.", "BoltzTraP2, band interpolation and Boltzmann transport, 4 runs (16 atoms, 10 bands): from 3 s (46 irreducible k-points) to 20 s (1,590 irreducible k-points) on 4 vCPUs (AMD EPYC), summing to 30 s.", "Together these used 53 vCPU-minutes."]}}